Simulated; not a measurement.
{"formula": "Cm2MoN4", "space_group": "Fddd", "property": "relaxed structure and formation energy", "method": {"name": "r²SCAN", "program": "dft", "known_error": "On compounds of Pa to Cm in our tests, with or without rVV10, it missed over 50 measured formation enthalpies by 0.07 to 0.08 eV per atom and 147 volumes by 2.2% on average."}, "notes": ["DFT took every step of the relaxation. No distortion of lower symmetry was looked for, except any that an order of spins or orbitals brings, so the crystal may be unstable against one.", "The values with spin–orbit coupling rest on a further run, with no atom moved and the spins started along c. All the others leave it out. With Pa to Cm we haven't tested the coupling's effect on the formation energy against measurement, and it can differ much between functionals and between programs.", "The hull is built from a list of measured and predicted phases of these elements, in the same method. Most of those were relaxed by a learned potential and then loosely by DFT, which in a few left the potential's cell as it was.", "In our tests the cohesive energies of 22 transition metals missed by 0.4 eV per atom on average, and a compound carries its elements' errors in proportion.", "In our tests the cohesive energies of Th to Cm missed by up to 1 eV per atom.", "The density takes Cm's mass number as 247.", "Our list of phases has no other structure of this formula, so none was compared.", "Nearly all the compounds of Cm from which the hull is built are copies of like elements' compounds, so a missing competing phase is likelier than usual.", "Curium has no stable isotope, so this crystal is radioactive.", "The gap in r²SCAN is typically 20 to 30% too narrow, by our tests.", "With spin–orbit coupling a gap in r²SCAN is usually too narrow, so it needn't be nearer the real one than the gap without.", "r²SCAN can choose the wrong magnetic order, or give one to a crystal that really has none."], "values": {"formation_energy_eV_per_atom": -1.227, "energy_above_hull_meV_per_atom": 0, "cohesive_energy_eV_per_atom": 5.85, "band_gap_eV": 1.13, "gap_is_direct": false, "least_direct_gap_eV": 1.14, "density_g_per_cm3": 9.83, "volume_Å3_per_atom": 15.6, "magnetic_order": "antiferromagnetic", "kind_of_order_is_decided_in_this_method": true, "net_moment_μB_per_formula_unit": 0.0, "formation_energy_with_spin_orbit_eV_per_atom": -1.22, "band_gap_with_spin_orbit_eV": 1.0, "dimensions_of_bonding": 3, "is_polar": false, "nearest_neighbours_Å": {"Mo–N": 1.86, "Cm–N": 2.39}, "neighbours": {"Cm": "6 N (2 at 2.39, 2 at 2.47 and 2 at 2.55 Å) and 1 Mo at 3.23 Å [distorted CmN₆ trigonal prism]", "Mo": "4 N at 1.86 Å and 2 Cm at 3.23 Å [MoN₄ tetrahedron, angles 99 to 120°]", "N": "1 Mo at 1.86 Å and 3 Cm (1 at 2.39, 1 at 2.47 and 1 at 2.55 Å)"}, "shortest_distances_of_other_pairs_Å": {"Cm–Cm": 3.52}, "lowest_mixture_of_other_formulas": [{"formula": "CmMoN3", "space_group": "C2/c", "share_of_atoms": 0.714, "formation_energy_eV_per_atom": -1.009, "structure_is_by_analogy": true}, {"formula": "CmN", "space_group": "Fm-3m", "share_of_atoms": 0.286, "formation_energy_eV_per_atom": -1.573, "structure_is_by_analogy": true}], "energy_above_that_mixture_meV_per_atom": -57}, "structure": {"origin_choice": 2, "cell": {"a": 6.59, "b": 10.435, "c": 12.7}, "sites": [["Cm", "16f", 0.125, 0.4345, 0.125], ["Mo", "8a", 0.125, 0.125, 0.125], ["N", "32h", 0.0355, 0.2592, 0.4487]], "relaxed_in": "r²SCAN", "before_relaxation": {"source": "a guess, made by putting other elements into another crystal's structure, with its cell estimated from like compounds, by learned potentials and a fit to DFT's volumes", "space_group": "Fddd", "origin_choice": 2, "cell": {"a": 6.665, "b": 10.524, "c": 12.771}, "sites": [["Cm", "16f", 0.125, 0.4324, 0.125], ["Mo", "8a", 0.125, 0.125, 0.125], ["N", "32h", 0.0354, 0.2589, 0.4489]]}}, "notes_on_the_results": {"notes": ["Through its 6 N, Cm shares edges with 4 Cm and 1 Mo, and corners with 4 Cm (Cm–N–Cm 132°) and 4 Mo. Through its 4 N, Mo shares edges with 2 Cm, and corners with 8 Cm.", "The formation energy is relative to antiferromagnetic distorted double hcp Cm, bcc Mo and N₂ molecules.", "The relaxed crystal is itself among the listed phases, one built by analogy with a form of Sm₂MoN₄.", "The band gap is indirect, from a point near k = (0, 0.66, 0) to Γ. The least direct gap lies at Γ. Here k is in the reciprocal axes of the conventional cell."]}, "run_times": {"relaxation_and_ground_state": ["r²SCAN single point, 4 runs (14 atoms, spin-polarised): from 40 s to 59 s (both of those: 96 k-points, light settings) on 4 vCPUs (Intel Xeon), summing to 3.2 min.", "r²SCAN single point, 11 runs (spin-polarised): from 16 s (14 atoms, 96 k-points, light settings) to 55 s (28 atoms, 48 k-points, light settings) on 16 vCPUs (Intel Xeon), summing to 7.0 min.", "r²SCAN relaxation, 2 runs (14 atoms, spin-polarised): 85 s (105 k-points, 7 steps) and 3.1 min (192 k-points, 6 steps) on 16 vCPUs (Intel Xeon).", "r²SCAN single point with band energies, 2 runs (14 atoms, 192 k-points, spin-polarised): 47 s (bands at 11 k-points) and 63 s (bands at 60 k-points) on 16 vCPUs (Intel Xeon).", "r²SCAN single point with band energies (14 atoms, 32 k-points, bands at 9 k-points, spin-polarised): 83 s on 4 vCPUs (Intel Xeon).", "r²SCAN+SOC single point with band energies, 2 runs (14 atoms, 32 k-points): 3.6 min (bands at 9 k-points) and 7.8 min (with a search for the band edges over many further k-points) on 16 vCPUs (Intel Xeon).", "Together these used 6.9 vCPU-hours."]}}